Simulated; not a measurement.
{"formula": "Gd2PuO6", "space_group": "P-3m1", "property": "effective masses", "method": {"name": "r²SCAN without spin–orbit coupling or phonons, as the bare bands' conductivity masses, averaged over each edge's carriers at 300 K", "program": "The DFT code and BoltzTraP2 26.3.1", "known_error": "We have no test on magnets or on bands as narrow as its electrons', whose masses depend strongly on the functional, and whose real carriers often hop as small polarons."}, "notes": ["A carrier's mass is the harmonic mean over directions.", "The distance to the next band is the least at one k-point, among the states within 0.1 eV of the edge.", "The masses are averaged over magnetic domains.", "A density-of-states mass is that of one band with both spins which would hold as many carriers.", "The moments are held in their order, which a real crystal may have lost at 300 K. Another order, even of nearly the same energy, can halve or double a heavy mass.", "In reality an actinide's 5f bands are much changed by spin–orbit coupling and by correlation, which are left out, so the figures for any edge that is made of them are only a rough guide.", "Coordinates of k are in the reciprocal axes of the conventional cell.", "The remaining notes are on the crystal's structure and ground state.", "A partly filled 5f shell has several states in r²SCAN, and a calculation can end in one that is up to 0.1 eV per atom above the lowest, with another gap and another ranking of the magnetic orders.", "r²SCAN puts the filled 5f levels of plutonium too high and the empty ones too low, so the real gap may be much wider than r²SCAN's, as it was by 1.5 to 2 eV in our tests of three dioxides.", "r²SCAN can choose the wrong magnetic order, or give one to a crystal that really has none."], "caution": "Some of these results are doubtful; see the notes after them.", "structure": {"cell": {"a": 3.873, "c": 9.04}, "sites": [["Gd", "2d", "1/3", "2/3", 0.3394], ["Pu", "1a", 0, 0, 0], ["O", "2c", 0, 0, 0.2144], ["O", "2d", "1/3", "2/3", 0.0589], ["O", "2d", "1/3", "2/3", 0.5957]], "relaxed_in": "r²SCAN", "starting_structure": "a guess, made by putting other elements into another crystal's structure, and relaxing or resizing it with learned potentials"}, "values": {"electron_mass_mₑ": 33, "electron_masses_by_direction_mₑ": {"in the ab plane": 33, "along c": 35}, "electron_density_of_states_mass_mₑ": 17, "effective_density_of_conduction_states_at_300_K_per_cm3": 1.8e+21, "conduction_bottom_at": "near k = (0.19, 0.19, 0)", "distance_to_the_next_conduction_band_of_its_spin_eV": 0.17, "distance_to_the_conduction_bottom_of_the_other_spin_eV": 0.67, "hole_mass_mₑ": 2.5, "hole_masses_by_direction_mₑ": {"in the ab plane": 1.7, "along c": 39}, "hole_density_of_states_mass_mₑ": 2.1, "effective_density_of_valence_states_at_300_K_per_cm3": 7.6e+19, "valence_top_at": "A", "distance_to_the_next_valence_band_of_its_spin_eV": 0.66, "distance_to_the_valence_top_of_the_other_spin_eV": 0.83}, "ground_state": {"method": "r²SCAN", "program": "dft", "energy_above_hull_meV_per_atom": 16, "magnetic_order": "ferromagnetic", "kind_of_order_is_decided_in_this_method": false}, "notes_on_the_results": {"notes": ["HSE06 puts the conduction bottom at L, so the electrons' masses may differ from these.", "The gap of these bands, 0.39 eV, is well under HSE06's, 1.57, so their edges may be other states than the real ones, or have other shapes.", "The remaining notes are on the crystal's structure and ground state.", "The ground state's moments on plutonium are the spins alone, without the orbital moments that spin–orbit coupling brings. The real moments on plutonium, and their order, may be quite different, or they may vanish.", "The magnetic order is undecided, since an order that lay near or below parallel spins in rougher runs has no final run on this structure.", "A distortion to a lower symmetry strains the crystal by up to 1.4% and shifts atoms by up to 0.02 Å, which is averaged out in the structure that is given."]}, "run_times": {"this_property": ["r²SCAN single point with band energies, 6 runs (9 atoms, 320 k-points, spin-polarised): from 21 s to 93 s (both of those: bands at 320 k-points) on 16 vCPUs, summing to 5.0 min.", "BoltzTraP2, band interpolation and Boltzmann transport (9 atoms, 3 bands, 431 irreducible k-points): 9 s on 4 vCPUs (AMD EPYC).", "Together these used 81 vCPU-minutes."]}}